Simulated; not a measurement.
{"formula": "YNi2Al", "space_group": "Pmma", "property": "orbital make-up of the electronic states", "method": {"name": "r²SCAN, with Löwdin's projections of the states", "program": "our DFT code", "known_error": "In our tests on 61 crystals, our DFT code and VASP agreed within 0.05 eV on a centre and 1 point on a share nine times in ten, but another choice of orbitals often changes a share by 10 to 60% of itself, and typically moves a centre by 0.1 eV, or by 0.3 for an early metal's d and 0.7 for a metal's p."}, "notes": ["Our DFT code projects the states on free atoms' orbitals, made orthogonal by Löwdin's method, and our own script averages over energy, so counts and shares are approximate.", "A shell's centre is the mean energy of the middle 80% of its filled states, over all its element's atoms, and its marks are the means around their 10% and 90% points. Its count includes its share of the bonds, so a formally empty shell has one too.", "Energies are from the Fermi level, and states are counted down to −12 eV, or −17 for Y 4d and Al 3p. A shell may have gaps between its marks, so its centre is a mean and needn't be a level. Weight in a distant band can pull a mark far out, and the centre too.", "Densities of states are of both spins, and are converged to about 5%, except beside narrow peaks and in dips. Those at the Fermi level are averaged over about 0.1 eV, so beside a steep edge they take in its tail.", "The rest of the states lies in shells that aren't named, such as most elements' outer s, or in no orbital, as between the atoms. Most metals' empty p shells aren't projected on, so their neighbours' counts and shares take in part of that weight.", "The d shell of Y is wide enough to take in part of the neighbours' states, so its weight in the filled states and at the Fermi level can be too high."], "caution": "The crystal's structure or ground state is in some doubt; see the notes after the results.", "structure": {"cell": {"a": 5.013, "b": 3.968, "c": 6.535}, "sites": [["Y", "2e", 0.25, 0, 0.2901], ["Ni", "2b", 0, 0.5, 0], ["Ni", "2e", 0.25, 0, 0.8722], ["Al", "2f", 0.25, 0.5, 0.6678]], "relaxed_in": "r²SCAN", "starting_structure": "a calculated one from the Alexandria database"}, "values": {"filled_shells": {"Y 4d": {"electrons_per_atom": 2.2, "centre_eV": -2.48, "lower_mark_eV": -5.3, "upper_mark_eV": -0.5}, "Ni 3d": {"electrons_per_atom": 8.9, "centre_eV": -1.95, "lower_mark_eV": -3.3, "upper_mark_eV": -0.8}, "Al 3p": {"electrons_per_atom": 2.4, "centre_eV": -2.73, "lower_mark_eV": -5.4, "upper_mark_eV": -0.6}}, "states_at_the_fermi_level_per_eV_per_atom": 0.52, "mean_states_per_eV_per_atom_in_ranges_from_the_fermi_level": {"−1.5 to 0 eV": 1.39, "−0.3 to 0 eV": 0.64, "0 to 0.3 eV": 0.57, "0 to 1.5 eV": 0.56}, "shares_at_the_fermi_level_percent": {"Ni 3d": 46, "Y 4d": 22, "Al 3p": 16, "the rest": 15}, "states_at_the_fermi_level_per_eV_per_atom_of_its_element": {"Y 4d": 0.45, "Ni 3d": 0.48, "Al 3p": 0.34}}, "ground_state": {"method": "r²SCAN", "program": "our DFT code", "energy_above_hull_meV_per_atom": 43, "magnetic_order": "none"}, "notes_on_the_results": {"notes": ["Within 1.5 eV of the Fermi level the density of states, per eV and atom and averaged over about 0.1 eV, is highest (2.39) at −1.00 eV. Within 1.5 eV of the Fermi level it is lowest (0.35) at +0.70 eV.", "The remaining notes are on the crystal's structure and ground state.", "Another structure of this formula, one built by analogy with a form of YPd₂Al, in space group P6_3/mmc, lies 37 meV per atom below the crystal."]}, "run_times": {"this_property": ["Our DFT code, r²SCAN single point with density of states (8 atoms, 378 k-points, 2,210-point k-mesh for the density of states): 22 s on 16 vCPUs (Intel Xeon)."]}}